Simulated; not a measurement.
{"material": "ScCu₂Ga on SiGe(110)", "family": "metallic compounds on silicon and germanium", "design": {"semiconductor": "SiGe", "face": "(110)", "contact": "ScCu2Ga"}, "name": "ScCu₂Ga on SiGe(110)", "semiconductor": "SiGe", "semiconductor_face": "(110)", "contact": "ScCu2Ga", "contact_structure": "relaxed from COD 1524876", "contact_space_group": "Fm-3m", "spin": "none, so any magnetic order is left out", "terminating_element": null, "segregated_element": null, "method": "Periodic cells of alternating semiconductor and contact, each with two interfaces and its own orientation of the contact, which takes the strain. The learned potential PET-MAD chose each cell's endings and arrangement. Our DFT code then relaxed all but the semiconductor's middle in r²SCAN (PAW, 480 eV). A barrier joins r²SCAN's Fermi level to the bulk's HSE06 band edges through the electrostatic potential in that middle, with spin–orbit coupling in the valence edge. It and the interface energy are means of the cell's two interfaces. The interface energy is against the bulk semiconductor and the strained contact, whose strain energy is the learned potential's, at the chemical potentials given, which are in the middle of any range that is left free, and against the pure element for any added atoms. That with no reservoir has each cell at the potentials that favour it least, of those that the two crystals allow. A relaxation has settled once its forces are under 0.12 eV/Å and the next step promises under 0.03 eV, or once they are under 0.35 eV/Å and two steps have gained under 0.03 eV.", "check_against_measurements": {"summary": "This method failed its comparison with measurements on such contacts. Against published barriers of 12 compound contacts on Si and Ge, half of them sputtered nitrides and most with one reading, it was 0.30 eV off (root mean square). The difference between two contacts was 0.36 eV off, which is worse than the 0.26 eV of predicting none, and had the right sign in only 7 of 18 pairs that differ by 0.2 eV or more. Three of the nitrides, including the worst miss, had an amorphous layer at the interface, which the calculation lacks, but it fails without them too. SiGe and interface energies are unchecked. So these values are this method's, and aren't known to be a real contact's.", "properties": {}}, "notes": ["every interface is clean and at 0 K; the search lets the outer 3 to 4 Å of each crystal mix, which for a reactive metal can take up most or all of the contact, as that may be only 11 Å thick", "the search is short and can miss the lowest arrangement, and the barriers have no image lowering or band bending", "the k-mesh is shifted to leave out the zone's centre, so states at a band's very edge aren't sampled; a negative barrier means that the Fermi level lies in the band, and its size is rough", "VASP supplied the band edges' small steps from the k-mesh to the true extrema, and the spin–orbit shift", "SiGe is an ordered crystal, which stands for the alloy with equal parts"], "caution": "Some of these results are doubtful; see the notes after them.", "electron_barrier_eV": 0.51, "hole_barrier_eV": 0.53, "hse06_band_gap_eV": 1.03, "interface_energy_J_per_m2": 0.33, "interface_energy_with_no_reservoir_J_per_m2": 0.99, "values_are": "means over the cells", "cells_without_a_result": 0, "barrier_standard_error_eV": 0.1, "barrier_standard_error_is": "from the 0.14 eV by which such a contact's cells usually scatter", "chemical_potentials_against_the_elements_eV": {"Si": 0.01, "Ge": 0.01, "Sc": -0.55, "Cu": -0.27, "Ga": -0.55}, "cells": [{"contact_face": "(111)", "contact_strains_percent": [4.4, 2.3], "area_angstrom2": 87.0, "formula": "Cu40Ga20Ge54Sc29Si53", "electron_barrier_eV": 0.48, "hole_barrier_eV": 0.55, "interface_energy_J_per_m2": 0.2, "k_mesh": [4, 2, 1], "largest_force_eV_per_angstrom": 0.056, "relaxation_settled": true, "thickest_mixed_layer_angstrom": 1.9, "contact_atoms": 89, "contact_atoms_over_3.6_angstrom_from_the_semiconductors": 56, "structure_from_the_learned_potential": {"lattice_angstrom": [[-7.841, 0.0, 0.0], [-3.921, -11.089, 0.0], [2.077, 2.915, 42.004]], "species": ["Cu", "Cu", "Cu", "Cu", "Cu", "Ga", "Ga", "Ga", "Ga", "Ga", "Cu", "Cu", "Cu", "Cu", "Cu", "Sc", "Sc", "Sc", "Sc", "Ge", "Si", "Sc", "Sc", "Ge", "Ge", "Si", "Sc", "Si", "Ge", "Ge", "Ge", "Si", "Ge", "Si", "Si", "Si", "Ge", "Si", "Si", "Si", "Ge", "Ge", "Ge", "Si", "Si", "Si", "Si", "Ge", "Ge", "Ge", "Ge", "Si", "Si", "Si", "Si", "Ge", "Ge", "Ge", "Ge", "Si", "Si", "Si", "Si", "Ge", "Ge", "Ge", "Ge", "Si", "Si", "Si", "Si", "Ge", "Ge", "Ge", "Ge", "Si", "Si", "Si", "Si", "Ge", "Ge", "Ge", "Ge", "Si", "Si", "Si", "Si", "Ge", "Ge", "Ge", "Ge", "Si", "Si", "Si", "Si", "Ge", "Ge", "Ge", "Ge", "Ge", "Ge", "Ge", "Si", "Si", "Ge", "Si", "Si", "Si", "Si", "Ge", "Si", "Ge", "Ge", "Ge", "Si", "Ge", "Si", "Ge", "Ge", "Si", "Si", "Si", "Ge", "Si", "Ge", "Ge", "Si", "Si", "Sc", "Sc", "Sc", "Sc", "Sc", "Sc", "Sc", "Ge", "Cu", "Cu", "Cu", "Cu", "Cu", "Ga", "Cu", "Ga", "Ga", "Ga", "Ga", "Cu", "Cu", "Cu", "Cu", "Sc", "Sc", "Sc", "Sc", "Sc", "Cu", "Cu", "Cu", "Cu", "Cu", "Ga", "Ga", "Ga", "Ga", "Ga", "Cu", "Cu", "Cu", "Cu", "Cu", "Sc", "Sc", "Sc", "Sc", "Sc", "Cu", "Cu", "Cu", "Cu", "Cu", "Ga", "Ga", "Ga", "Ga", "Ga", "Cu", "Cu", "Cu", "Cu", "Cu", "Sc", "Sc", "Sc", "Sc", "Sc"], "cartesian_positions_angstrom": [[-10.411, -10.753, -15.811], [-2.474, -6.362, -15.762], [-2.386, -1.838, -15.594], [-6.436, -8.349, -15.302], [-6.493, -4.106, -15.128], [-5.236, -1.821, -14.988], [-8.932, -4.325, -14.852], [-5.05, -6.23, -14.839], [-9.109, -8.41, -14.791], [-5.052, -10.806, -14.463], [-7.537, -6.324, -13.92], [-3.452, -0.701, -13.726], [-7.608, -2.111, -13.711], [-4.176, -8.541, -13.436], [-2.459, -3.056, -13.449], [-10.143, -10.858, -13.226], [-2.692, -6.074, -13.062], [-4.967, -3.799, -12.841], [-6.949, -9.183, -12.749], [-5.545, -6.542, -12.298], [-9.734, -8.549, -12.094], [-8.023, -4.201, -12.069], [-1.536, -1.146, -11.748], [-4.328, -1.325, -11.671], [-8.087, -6.894, -11.604], [-6.744, -1.899, -11.407], [-4.019, -7.998, -10.498], [-3.745, -5.182, -10.536], [-1.859, -3.755, -9.938], [-5.903, -9.831, -10.019], [-5.893, -4.045, -9.964], [-7.684, -0.173, -9.806], [-9.742, -9.692, -9.781], [-3.913, -0.074, -9.692], [-7.901, -5.452, -9.651], [-5.853, -8.369, -7.981], [-3.957, -6.764, -8.048], [-5.859, -2.797, -7.872], [-1.933, -2.74, -7.799], [-9.869, -8.25, -7.849], [-7.835, -6.964, -7.815], [-7.798, -1.396, -7.755], [-3.915, -1.413, -7.728], [-7.827, -5.56, -5.871], [-3.927, -5.565, -5.937], [-3.929, 0.042, -5.855], [0.011, 0.022, -5.855], [-9.818, -9.671, -5.886], [-5.864, -9.684, -5.92], [-5.873, -4.171, -5.895], [-1.953, -4.182, -5.887], [-5.881, -2.772, -3.921], [-1.96, -2.772, -3.921], [-5.881, -8.317, -3.921], [-9.802, -8.317, -3.921], [-7.841, -6.931, -3.921], [-3.921, -6.931, -3.921], [-3.921, -1.386, -3.921], [-7.841, -1.386, -3.921], [-3.921, 0.0, -1.96], [0.0, 0.0, -1.96], [-3.921, -5.545, -1.96], [-7.841, -5.545, -1.96], [-5.881, -4.158, -1.96], [-1.96, -4.158, -1.96], [-5.881, -9.703, -1.96], [-9.802, -9.703, -1.96], [-5.881, -8.317, 0.0], [-9.802, -8.317, 0.0], [-1.96, -2.772, 0.0], [-5.881, -2.772, 0.0], [-3.921, -1.386, 0.0], [-7.841, -1.386, 0.0], [-3.921, -6.931, 0.0], [-7.841, -6.931, 0.0], [-3.921, -5.545, 1.96], [-7.841, -5.545, 1.96], [0.0, 0.0, 1.96], [-3.921, 0.0, 1.96], [-5.881, -9.703, 1.96], [-9.802, -9.703, 1.96], [-1.96, -4.158, 1.96], [-5.881, -4.158, 1.96], [-1.96, -2.772, 3.921], [-5.881, -2.772, 3.921], [-9.802, -8.317, 3.921], [-5.881, -8.317, 3.921], [-3.921, -6.931, 3.921], [-7.841, -6.931, 3.921], [-7.841, -1.386, 3.921], [-3.921, -1.386, 3.921], [-0.007, 0.011, 5.874], [-3.92, -0.0, 5.879], [-7.844, -5.558, 5.908], [-3.93, -5.541, 5.872], [-1.958, -4.164, 5.886], [-5.891, -4.158, 5.889], [-9.8, -9.7, 5.886], [-5.888, -9.696, 5.898], [-3.944, -6.954, 7.809], [-3.913, -1.405, 7.828], [-7.846, -1.372, 7.83], [-5.892, -2.763, 7.846], [-9.804, -8.314, 7.853], [-7.846, -6.916, 7.909], [-1.945, -2.792, 7.86], [-5.913, -8.329, 7.887], [-3.944, -5.506, 9.71], [-3.948, 0.003, 9.771], [-9.831, -9.708, 9.811], [-0.036, -0.018, 9.81], [-5.898, -4.107, 9.833], [-1.932, -4.213, 9.812], [-5.892, -9.707, 9.874], [-7.785, -5.58, 9.93], [-3.92, -6.887, 11.629], [-9.713, -8.221, 11.718], [-4.03, -1.426, 11.677], [-7.983, -1.372, 11.766], [-2.022, -2.836, 11.773], [-6.044, -2.876, 11.918], [-5.855, -8.418, 11.957], [-7.762, -6.82, 12.059], [-5.354, -10.281, 13.586], [-3.897, -5.441, 13.724], [-9.081, -9.145, 13.865], [-3.657, -0.06, 13.69], [-1.873, -4.0, 13.792], [-6.725, -4.849, 13.931], [-6.777, -0.304, 13.896], [-3.818, -8.195, 13.984], [-4.326, -2.748, 14.184], [-6.799, -8.266, 15.018], [-9.429, -6.49, 15.135], [-1.746, -1.406, 15.389], [-6.776, -2.468, 15.529], [-4.769, -6.303, 15.764], [-4.65, -0.356, 15.778], [-4.748, -9.869, 15.944], [-8.573, -4.072, 15.789], [-10.06, -9.445, 15.987], [-7.075, -5.917, 16.762], [-5.358, -4.044, 16.552], [-2.893, -3.618, 16.862], [-7.244, -0.573, 16.973], [-3.189, -7.654, 17.155], [-6.945, -10.215, 17.108], [-5.683, -7.89, 17.579], [-9.488, -5.569, 17.82], [-1.9, -1.225, 18.059], [-9.429, -10.371, 18.09], [-4.607, -1.82, 18.102], [-4.495, -9.942, 18.777], [-8.294, -7.985, 18.498], [-4.441, -5.512, 18.584], [-7.892, -3.297, 18.268], [-3.052, -7.704, 19.607], [-7.14, -5.69, 19.375], [-2.602, -3.391, 19.373], [-6.896, -1.037, 19.494], [-7.302, -10.673, 19.431], [-9.645, -9.922, 20.469], [-5.684, -7.76, 20.371], [-9.582, -5.605, 20.37], [-5.694, -3.431, 20.277], [-1.602, -1.168, 20.512], [-4.43, -1.22, 21.009], [-4.275, -10.038, 21.39], [-8.318, -7.739, 21.194], [-4.303, -5.627, 21.275], [-8.269, -3.431, 21.053], [-3.023, -3.341, 22.016], [-6.905, -1.211, 22.132], [-6.946, -10.046, 21.965], [-3.061, -7.791, 22.248], [-6.899, -5.597, 22.047], [-9.496, -10.04, 22.949], [-5.693, -7.865, 23.054], [-9.512, -5.535, 22.949], [-5.539, -3.417, 22.799], [-1.681, -1.131, 23.081], [-4.29, -1.154, 23.783], [-4.354, -10.022, 23.91], [-8.285, -7.788, 23.731], [-4.342, -5.627, 23.917], [-8.257, -3.391, 23.712], [-2.958, -3.384, 24.637], [-7.211, -1.185, 24.748], [-6.932, -9.907, 24.559], [-3.054, -7.925, 24.931], [-7.125, -5.6, 24.69], [-9.671, -5.64, 25.676], [-5.613, -3.369, 25.427], [-1.833, -1.114, 25.78], [-9.531, -10.164, 25.568], [-5.65, -7.709, 25.793]]}, "structure_relaxed_in_r2scan": {"lattice_angstrom": [[-7.841, 0.0, 0.0], [-3.921, -11.089, 0.0], [2.046, 2.895, 42.005]], "species": ["Cu", "Cu", "Cu", "Cu", "Cu", "Ga", "Ga", "Ga", "Ga", "Ga", "Cu", "Cu", "Cu", "Cu", "Cu", "Sc", "Sc", "Sc", "Sc", "Ge", "Si", "Sc", "Sc", "Ge", "Ge", "Si", "Sc", "Si", "Ge", "Ge", "Ge", "Si", "Ge", "Si", "Si", "Si", "Ge", "Si", "Si", "Si", "Ge", "Ge", "Ge", "Si", "Si", "Si", "Si", "Ge", "Ge", "Ge", "Ge", "Si", "Si", "Si", "Si", "Ge", "Ge", "Ge", "Ge", "Si", "Si", "Si", "Si", "Ge", "Ge", "Ge", "Ge", "Si", "Si", "Si", "Si", "Ge", "Ge", "Ge", "Ge", "Si", "Si", "Si", "Si", "Ge", "Ge", "Ge", "Ge", "Si", "Si", "Si", "Si", "Ge", "Ge", "Ge", "Ge", "Si", "Si", "Si", "Si", "Ge", "Ge", "Ge", "Ge", "Ge", "Ge", "Ge", "Si", "Si", "Ge", "Si", "Si", "Si", "Si", "Ge", "Si", "Ge", "Ge", "Ge", "Si", "Ge", "Si", "Ge", "Ge", "Si", "Si", "Si", "Ge", "Si", "Ge", "Ge", "Si", "Si", "Sc", "Sc", "Sc", "Sc", "Sc", "Sc", "Sc", "Ge", "Cu", "Cu", "Cu", "Cu", "Cu", "Ga", "Cu", "Ga", "Ga", "Ga", "Ga", "Cu", "Cu", "Cu", "Cu", "Sc", "Sc", "Sc", "Sc", "Sc", "Cu", "Cu", "Cu", "Cu", "Cu", "Ga", "Ga", "Ga", "Ga", "Ga", "Cu", "Cu", "Cu", "Cu", "Cu", "Sc", "Sc", "Sc", "Sc", "Sc", "Cu", "Cu", "Cu", "Cu", "Cu", "Ga", "Ga", "Ga", "Ga", "Ga", "Cu", "Cu", "Cu", "Cu", "Cu", "Sc", "Sc", "Sc", "Sc", "Sc"], "cartesian_positions_angstrom": [[-10.388, -10.726, -15.872], [-2.454, -6.313, -15.856], [-2.384, -1.772, -15.654], [-6.398, -8.325, -15.236], [-6.467, -4.076, -15.182], [-5.23, -1.782, -15.006], [-8.906, -4.296, -14.865], [-5.049, -6.158, -14.886], [-9.111, -8.399, -14.824], [-5.079, -10.791, -14.442], [-7.544, -6.306, -13.902], [-3.435, -0.681, -13.737], [-7.64, -2.091, -13.696], [-4.182, -8.585, -13.348], [-2.452, -3.011, -13.501], [-10.167, -10.851, -13.28], [-2.682, -6.11, -13.14], [-4.965, -3.781, -12.927], [-7.028, -9.208, -12.719], [-5.518, -6.569, -12.349], [-9.768, -8.582, -12.046], [-8.047, -4.201, -12.096], [-1.568, -1.204, -11.679], [-4.386, -1.246, -11.704], [-8.122, -6.909, -11.608], [-6.766, -1.893, -11.409], [-4.015, -7.913, -10.42], [-3.71, -5.092, -10.8], [-1.869, -3.752, -9.948], [-5.883, -9.825, -9.999], [-5.876, -4.033, -10.054], [-7.662, -0.144, -9.792], [-9.739, -9.662, -9.748], [-3.92, -0.069, -9.686], [-7.891, -5.433, -9.662], [-5.852, -8.386, -7.916], [-3.984, -6.776, -7.979], [-5.844, -2.818, -7.899], [-1.916, -2.748, -7.805], [-9.882, -8.243, -7.804], [-7.835, -6.967, -7.829], [-7.776, -1.402, -7.764], [-3.908, -1.418, -7.738], [-7.827, -5.558, -5.878], [-3.94, -5.564, -5.906], [-3.928, 0.019, -5.85], [0.024, 0.016, -5.854], [-9.802, -9.678, -5.875], [-5.874, -9.709, -5.9], [-5.877, -4.166, -5.9], [-1.962, -4.182, -5.886], [-5.881, -2.772, -3.921], [-1.96, -2.772, -3.921], [-5.881, -8.317, -3.921], [-9.802, -8.317, -3.921], [-7.841, -6.931, -3.921], [-3.921, -6.931, -3.921], [-3.921, -1.386, -3.921], [-7.841, -1.386, -3.921], [-3.921, 0.0, -1.96], [0.0, 0.0, -1.96], [-3.921, -5.545, -1.96], [-7.841, -5.545, -1.96], [-5.881, -4.158, -1.96], [-1.96, -4.158, -1.96], [-5.881, -9.703, -1.96], [-9.802, -9.703, -1.96], [-5.881, -8.317, 0.0], [-9.802, -8.317, 0.0], [-1.96, -2.772, 0.0], [-5.881, -2.772, 0.0], [-3.921, -1.386, 0.0], [-7.841, -1.386, 0.0], [-3.921, -6.931, 0.0], [-7.841, -6.931, 0.0], [-3.921, -5.545, 1.96], [-7.841, -5.545, 1.96], [0.0, 0.0, 1.96], [-3.921, 0.0, 1.96], [-5.881, -9.703, 1.96], [-9.802, -9.703, 1.96], [-1.96, -4.158, 1.96], [-5.881, -4.158, 1.96], [-1.96, -2.772, 3.921], [-5.881, -2.772, 3.921], [-9.802, -8.317, 3.921], [-5.881, -8.317, 3.921], [-3.921, -6.931, 3.921], [-7.841, -6.931, 3.921], [-7.841, -1.386, 3.921], [-3.921, -1.386, 3.921], [-0.0, 0.001, 5.88], [-3.914, -0.005, 5.877], [-7.841, -5.558, 5.907], [-3.924, -5.545, 5.876], [-1.955, -4.163, 5.886], [-5.887, -4.16, 5.888], [-9.796, -9.703, 5.888], [-5.883, -9.704, 5.89], [-3.939, -6.96, 7.814], [-3.904, -1.403, 7.825], [-7.838, -1.377, 7.842], [-5.879, -2.763, 7.844], [-9.803, -8.324, 7.861], [-7.841, -6.927, 7.903], [-1.94, -2.796, 7.861], [-5.902, -8.334, 7.869], [-3.936, -5.526, 9.722], [-3.938, 0.003, 9.762], [-9.821, -9.715, 9.829], [-0.032, -0.026, 9.827], [-5.881, -4.112, 9.824], [-1.934, -4.225, 9.813], [-5.883, -9.705, 9.861], [-7.771, -5.579, 9.913], [-3.89, -6.901, 11.654], [-9.67, -8.214, 11.717], [-4.044, -1.428, 11.665], [-8.014, -1.407, 11.777], [-2.033, -2.874, 11.783], [-6.049, -2.886, 11.91], [-5.818, -8.407, 11.923], [-7.724, -6.81, 12.074], [-5.314, -10.232, 13.51], [-3.915, -5.468, 13.731], [-9.022, -9.156, 13.881], [-3.6, -0.078, 13.671], [-1.879, -4.022, 13.805], [-6.694, -4.81, 13.975], [-6.727, -0.271, 13.814], [-3.779, -8.209, 14.036], [-4.296, -2.745, 14.148], [-6.764, -8.21, 15.038], [-9.389, -6.484, 15.129], [-1.679, -1.407, 15.336], [-6.763, -2.439, 15.473], [-4.78, -6.281, 15.783], [-4.645, -0.38, 15.744], [-4.751, -9.884, 15.918], [-8.576, -4.057, 15.781], [-10.062, -9.443, 15.975], [-7.08, -5.89, 16.777], [-5.336, -3.986, 16.542], [-2.869, -3.539, 16.894], [-7.204, -0.554, 16.929], [-3.185, -7.633, 17.143], [-6.966, -10.2, 17.095], [-5.694, -7.866, 17.592], [-9.499, -5.519, 17.829], [-1.895, -1.194, 18.026], [-9.415, -10.355, 18.069], [-4.586, -1.76, 18.171], [-4.477, -9.94, 18.704], [-8.309, -7.956, 18.48], [-4.449, -5.479, 18.562], [-7.857, -3.263, 18.222], [-3.084, -7.704, 19.6], [-7.157, -5.679, 19.359], [-2.528, -3.396, 19.357], [-6.915, -0.989, 19.476], [-7.292, -10.607, 19.437], [-9.622, -9.915, 20.463], [-5.7, -7.778, 20.357], [-9.599, -5.625, 20.392], [-5.702, -3.426, 20.284], [-1.659, -1.152, 20.489], [-4.447, -1.178, 21.05], [-4.261, -10.024, 21.328], [-8.324, -7.754, 21.168], [-4.307, -5.644, 21.285], [-8.277, -3.43, 21.011], [-3.021, -3.347, 21.987], [-6.944, -1.195, 22.109], [-6.93, -10.042, 21.991], [-3.067, -7.806, 22.248], [-6.929, -5.592, 22.028], [-9.477, -10.075, 22.938], [-5.715, -7.827, 23.031], [-9.532, -5.521, 22.972], [-5.539, -3.414, 22.793], [-1.691, -1.161, 23.063], [-4.31, -1.173, 23.788], [-4.37, -10.04, 23.862], [-8.311, -7.794, 23.69], [-4.348, -5.625, 23.9], [-8.245, -3.389, 23.646], [-2.925, -3.377, 24.602], [-7.203, -1.205, 24.742], [-6.944, -9.862, 24.565], [-3.046, -7.922, 24.948], [-7.182, -5.603, 24.664], [-9.692, -5.63, 25.722], [-5.609, -3.405, 25.44], [-1.836, -1.078, 25.747], [-9.556, -10.147, 25.567], [-5.653, -7.679, 25.768]]}}, {"contact_face": "(100)", "contact_strains_percent": [1.1, -4.7], "area_angstrom2": 108.7, "formula": "Cu49Ga30Ge65Sc32Si65", "electron_barrier_eV": 0.53, "hole_barrier_eV": 0.51, "interface_energy_J_per_m2": 0.46, "rough_electron_barriers_at_the_semiconductors_upper_and_lower_faces_from_the_field_in_its_middle_eV": [0.42, 0.63], "k_mesh": [4, 2, 1], "largest_force_eV_per_angstrom": 0.077, "relaxation_settled": true, "thickest_mixed_layer_angstrom": 0.0, "contact_atoms": 111, "contact_atoms_over_3.6_angstrom_from_the_semiconductors": 86, "structure_from_the_learned_potential": {"lattice_angstrom": [[-7.841, 5.545, 0.0], [-3.921, -11.089, 0.0], [-2.548, -1.956, 41.089]], "species": ["Ga", "Ga", "Ga", "Ga", "Sc", "Sc", "Ga", "Sc", "Ga", "Sc", "Sc", "Sc", "Cu", "Cu", "Cu", "Cu", "Cu", "Cu", "Cu", "Cu", "Cu", "Cu", "Cu", "Cu", "Ga", "Ga", "Ga", "Ga", "Sc", "Sc", "Ga", "Ga", "Sc", "Sc", "Sc", "Sc", "Cu", "Si", "Si", "Si", "Si", "Ge", "Ge", "Ge", "Ge", "Si", "Ge", "Ge", "Ge", "Si", "Si", "Ge", "Si", "Ge", "Si", "Ge", "Si", "Si", "Si", "Si", "Ge", "Si", "Ge", "Ge", "Ge", "Si", "Ge", "Si", "Si", "Si", "Si", "Si", "Ge", "Ge", "Ge", "Ge", "Ge", "Si", "Si", "Si", "Si", "Si", "Ge", "Ge", "Ge", "Ge", "Ge", "Si", "Si", "Si", "Si", "Si", "Ge", "Ge", "Ge", "Ge", "Ge", "Si", "Si", "Si", "Si", "Si", "Ge", "Ge", "Ge", "Ge", "Ge", "Si", "Si", "Si", "Si", "Si", "Ge", "Ge", "Ge", "Ge", "Ge", "Si", "Si", "Si", "Si", "Si", "Ge", "Ge", "Ge", "Ge", "Ge", "Si", "Si", "Si", "Si", "Si", "Ge", "Ge", "Ge", "Ge", "Ge", "Ge", "Ge", "Ge", "Si", "Si", "Ge", "Si", "Ge", "Si", "Si", "Si", "Si", "Ge", "Ge", "Si", "Ge", "Si", "Ge", "Ge", "Si", "Ge", "Ge", "Si", "Si", "Ge", "Ge", "Si", "Si", "Sc", "Ge", "Si", "Sc", "Sc", "Sc", "Sc", "Sc", "Sc", "Sc", "Ga", "Ga", "Ga", "Ga", "Ga", "Ga", "Cu", "Cu", "Cu", "Cu", "Cu", "Cu", "Cu", "Cu", "Cu", "Cu", "Cu", "Cu", "Sc", "Sc", "Ga", "Ga", "Ga", "Sc", "Sc", "Sc", "Sc", "Ga", "Ga", "Ga", "Cu", "Cu", "Cu", "Cu", "Cu", "Cu", "Cu", "Cu", "Cu", "Cu", "Cu", "Cu", "Sc", "Sc", "Sc", "Sc", "Sc", "Sc", "Ga", "Ga", "Ga", "Ga", "Ga", "Ga", "Cu", "Cu", "Cu", "Cu", "Cu", "Cu", "Cu", "Cu", "Cu", "Cu", "Cu", "Cu"], "cartesian_positions_angstrom": [[-3.93, 0.768, -17.359], [-5.871, -4.826, -17.355], [-9.752, -6.661, -17.213], [-3.966, -8.491, -17.218], [-6.86, -7.567, -17.272], [-8.838, -3.84, -17.248], [-7.835, -1.123, -17.196], [-0.972, -0.218, -17.238], [-1.961, -2.943, -17.193], [-2.951, -5.664, -17.21], [-6.832, 1.594, -17.193], [-4.9, -2.027, -17.162], [-10.772, -4.809, -15.675], [-7.688, 3.515, -15.643], [-9.941, -2.029, -15.646], [-6.781, -3.249, -15.651], [-4.942, -6.536, -15.63], [-5.988, -9.498, -15.647], [-3.031, -0.811, -15.63], [-7.787, -5.649, -15.643], [-4.828, 2.494, -15.612], [-8.82, 0.741, -15.586], [-4.237, -4.037, -15.469], [-5.521, -0.01, -15.443], [-6.845, -7.553, -14.351], [-4.91, -2.045, -14.231], [-0.862, -0.206, -14.227], [-8.948, -3.842, -14.206], [-7.704, -1.26, -14.213], [-2.073, -2.794, -14.199], [-6.777, 1.656, -14.147], [-3.0, -5.715, -14.152], [-4.001, -8.526, -13.978], [-9.74, -6.621, -13.947], [-6.044, -4.871, -13.604], [-3.735, 0.842, -13.559], [-8.82, 0.754, -12.899], [-9.649, -2.838, -11.932], [-5.886, -8.364, -11.92], [-5.993, 2.638, -11.917], [-5.951, -2.616, -11.894], [-7.953, 4.235, -11.868], [-7.844, -6.962, -11.868], [-3.81, -6.841, -11.86], [-3.799, -1.473, -11.834], [-1.854, -2.985, -11.587], [-7.925, -1.169, -11.582], [-5.904, -4.155, -9.946], [-9.772, -4.179, -9.902], [-3.881, 0.009, -9.903], [-7.844, 5.58, -9.874], [-5.862, -9.66, -9.854], [-7.839, -5.585, -9.873], [-5.88, 1.382, -9.832], [-3.915, -5.542, -9.835], [-1.956, -4.18, -9.58], [-7.843, 0.017, -9.59], [-5.858, -2.813, -7.902], [-9.797, -2.802, -7.903], [-5.888, -8.324, -7.856], [-7.832, 4.189, -7.888], [-5.866, 2.796, -7.876], [-3.942, -1.348, -7.882], [-7.824, -6.911, -7.861], [-3.923, -6.951, -7.872], [-1.978, -2.705, -7.745], [-7.817, -1.45, -7.745], [-3.934, 0.008, -5.893], [-7.838, -5.536, -5.888], [0.008, -0.001, -5.894], [-3.915, -5.561, -5.896], [-7.834, 0.004, -5.854], [-5.862, -4.163, -5.902], [-5.881, 1.405, -5.898], [-1.96, -4.163, -5.852], [-1.959, 1.381, -5.888], [-9.803, -4.152, -5.902], [-5.881, -8.317, -3.921], [-5.881, -2.772, -3.921], [-9.802, -2.772, -3.921], [-1.96, -2.772, -3.921], [-5.881, 2.772, -3.921], [-3.921, -1.386, -3.921], [-7.841, -6.931, -3.921], [-7.841, 4.158, -3.921], [-3.921, -6.931, -3.921], [-7.841, -1.386, -3.921], [-3.921, -5.545, -1.96], [-3.921, 0.0, -1.96], [-7.841, 0.0, -1.96], [-11.762, -5.545, -1.96], [-7.841, -5.545, -1.96], [-1.96, 1.386, -1.96], [-5.881, -4.158, -1.96], [-9.802, -4.158, -1.96], [-1.96, -4.158, -1.96], [-5.881, 1.386, -1.96], [-1.96, -2.772, 0.0], [-5.881, -8.317, 0.0], [-5.881, 2.772, 0.0], [-9.802, -2.772, 0.0], [-5.881, -2.772, 0.0], [-3.921, -6.931, 0.0], [-3.921, -1.386, 0.0], [-7.841, -1.386, 0.0], [-7.841, 4.158, 0.0], [-7.841, -6.931, 0.0], [-11.762, -5.545, 1.96], [-3.921, -5.545, 1.96], [-7.841, -5.545, 1.96], [-7.841, 0.0, 1.96], [-3.921, 0.0, 1.96], [-1.96, -4.158, 1.96], [-1.96, 1.386, 1.96], [-5.881, 1.386, 1.96], [-9.802, -4.158, 1.96], [-5.881, -4.158, 1.96], [-9.802, -2.772, 3.921], [-1.96, -2.772, 3.921], [-5.881, -2.772, 3.921], [-5.881, 2.772, 3.921], [-5.881, -8.317, 3.921], [-7.841, 4.158, 3.921], [-3.921, -6.931, 3.921], [-7.841, -6.931, 3.921], [-7.841, -1.386, 3.921], [-3.921, -1.386, 3.921], [-7.844, 0.014, 5.864], [-0.006, -0.017, 5.912], [-3.926, 0.011, 5.884], [-7.836, -5.55, 5.869], [-3.924, -5.55, 5.885], [-9.804, -4.181, 5.864], [-1.968, -4.157, 5.88], [-5.878, -4.16, 5.876], [-5.886, 1.404, 5.916], [-1.955, 1.386, 5.9], [-7.829, -6.987, 7.79], [-7.86, -1.393, 7.797], [-3.905, -6.952, 7.834], [-1.976, -2.728, 7.818], [-5.894, -2.76, 7.823], [-3.947, -1.352, 7.863], [-9.806, -2.796, 7.812], [-7.844, 4.174, 7.926], [-5.85, -8.356, 7.902], [-5.9, 2.762, 7.931], [-7.876, -5.594, 9.724], [-7.806, -0.008, 9.754], [-5.828, -4.178, 9.755], [-1.956, -4.072, 9.779], [-3.899, -5.6, 9.814], [-9.861, -4.167, 9.779], [-3.935, 0.049, 9.823], [-1.955, 1.374, 9.909], [-5.888, 1.414, 9.938], [-7.866, 5.492, 9.965], [-7.68, -1.508, 11.63], [-7.943, -6.994, 11.709], [-9.882, -2.708, 11.711], [-5.548, -2.9, 11.82], [-4.174, -6.866, 11.928], [-3.932, -1.127, 11.912], [-6.033, -8.411, 11.972], [-2.124, -2.715, 11.99], [-9.738, 0.102, 12.079], [-7.851, 4.211, 12.055], [-5.944, 2.631, 12.089], [-7.796, -4.299, 12.129], [-2.567, 0.602, 13.961], [-4.543, -4.803, 14.022], [-6.44, -1.262, 14.109], [-8.454, 2.424, 14.268], [-8.336, -6.733, 14.406], [-10.27, -3.01, 14.401], [-5.541, 1.62, 14.434], [-7.444, 5.257, 14.45], [-5.456, -7.742, 14.531], [-3.465, -2.131, 14.603], [-9.383, -0.288, 14.73], [-7.488, -3.988, 14.764], [-4.617, -9.637, 15.817], [-4.501, -0.227, 15.831], [-6.22, -5.767, 15.879], [-3.478, 2.304, 15.866], [-1.568, -1.123, 15.9], [-6.513, 3.431, 15.921], [-7.357, 0.567, 15.947], [-3.612, -6.608, 15.964], [-5.457, -3.07, 15.976], [-2.698, -4.042, 15.977], [-8.246, -2.047, 16.046], [-9.466, -4.956, 16.043], [-5.503, -7.721, 17.517], [-5.467, 1.583, 17.532], [-8.446, 2.482, 17.503], [-10.412, -3.042, 17.521], [-8.398, -6.791, 17.536], [-3.524, -2.086, 17.571], [-7.483, 5.257, 17.57], [-7.431, -4.036, 17.61], [-9.399, -0.277, 17.618], [-2.549, 0.623, 17.575], [-6.403, -1.2, 17.598], [-4.509, -4.891, 17.637], [-1.569, -1.225, 19.097], [-7.407, 0.679, 19.095], [-5.46, -3.047, 19.123], [-3.569, -6.789, 19.096], [-9.446, -4.916, 19.085], [-3.515, 2.468, 19.112], [-8.425, -2.159, 19.144], [-6.428, -5.881, 19.18], [-4.513, -9.509, 19.167], [-6.485, 3.402, 19.14], [-4.509, -0.26, 19.184], [-2.554, -3.948, 19.15], [-4.475, -4.912, 20.734], [-10.391, -3.067, 20.706], [-8.439, -6.753, 20.68], [-2.526, 0.618, 20.717], [-8.44, 2.492, 20.701], [-6.475, -1.206, 20.705], [-7.46, 5.268, 20.716], [-5.486, 1.573, 20.712], [-3.522, -2.145, 20.736], [-9.4, -0.295, 20.694], [-7.441, -3.992, 20.686], [-5.491, -7.681, 20.726], [-2.503, -4.034, 22.311], [-8.436, -2.182, 22.245], [-6.471, -5.789, 22.241], [-4.526, -9.479, 22.291], [-6.491, 3.422, 22.25], [-4.489, -0.291, 22.254], [-9.383, -4.889, 22.319], [-3.501, 2.474, 22.297], [-1.568, -1.224, 22.345], [-7.484, 0.655, 22.306], [-5.514, -3.087, 22.316], [-3.508, -6.765, 22.317]]}, "structure_relaxed_in_r2scan": {"lattice_angstrom": [[-7.841, 5.545, 0.0], [-3.921, -11.089, 0.0], [-2.545, -1.949, 41.08]], "species": ["Ga", "Ga", "Ga", "Ga", "Sc", "Sc", "Ga", "Sc", "Ga", "Sc", "Sc", "Sc", "Cu", "Cu", "Cu", "Cu", "Cu", "Cu", "Cu", "Cu", "Cu", "Cu", "Cu", "Cu", "Ga", "Ga", "Ga", "Ga", "Sc", "Sc", "Ga", "Ga", "Sc", "Sc", "Sc", "Sc", "Cu", "Si", "Si", "Si", "Si", "Ge", "Ge", "Ge", "Ge", "Si", "Ge", "Ge", "Ge", "Si", "Si", "Ge", "Si", "Ge", "Si", "Ge", "Si", "Si", "Si", "Si", "Ge", "Si", "Ge", "Ge", "Ge", "Si", "Ge", "Si", "Si", "Si", "Si", "Si", "Ge", "Ge", "Ge", "Ge", "Ge", "Si", "Si", "Si", "Si", "Si", "Ge", "Ge", "Ge", "Ge", "Ge", "Si", "Si", "Si", "Si", "Si", "Ge", "Ge", "Ge", "Ge", "Ge", "Si", "Si", "Si", "Si", "Si", "Ge", "Ge", "Ge", "Ge", "Ge", "Si", "Si", "Si", "Si", "Si", "Ge", "Ge", "Ge", "Ge", "Ge", "Si", "Si", "Si", "Si", "Si", "Ge", "Ge", "Ge", "Ge", "Ge", "Si", "Si", "Si", "Si", "Si", "Ge", "Ge", "Ge", "Ge", "Ge", "Ge", "Ge", "Ge", "Si", "Si", "Ge", "Si", "Ge", "Si", "Si", "Si", "Si", "Ge", "Ge", "Si", "Ge", "Si", "Ge", "Ge", "Si", "Ge", "Ge", "Si", "Si", "Ge", "Ge", "Si", "Si", "Sc", "Ge", "Si", "Sc", "Sc", "Sc", "Sc", "Sc", "Sc", "Sc", "Ga", "Ga", "Ga", "Ga", "Ga", "Ga", "Cu", "Cu", "Cu", "Cu", "Cu", "Cu", "Cu", "Cu", "Cu", "Cu", "Cu", "Cu", "Sc", "Sc", "Ga", "Ga", "Ga", "Sc", "Sc", "Sc", "Sc", "Ga", "Ga", "Ga", "Cu", "Cu", "Cu", "Cu", "Cu", "Cu", "Cu", "Cu", "Cu", "Cu", "Cu", "Cu", "Sc", "Sc", "Sc", "Sc", "Sc", "Sc", "Ga", "Ga", "Ga", "Ga", "Ga", "Ga", "Cu", "Cu", "Cu", "Cu", "Cu", "Cu", "Cu", "Cu", "Cu", "Cu", "Cu", "Cu"], "cartesian_positions_angstrom": [[-3.94, 0.769, -17.367], [-5.868, -4.83, -17.355], [-9.77, -6.662, -17.228], [-3.96, -8.49, -17.226], [-6.867, -7.568, -17.256], [-8.86, -3.855, -17.254], [-7.85, -1.124, -17.178], [-0.963, -0.211, -17.228], [-1.952, -2.946, -17.183], [-2.951, -5.657, -17.186], [-6.837, 1.59, -17.157], [-4.899, -2.03, -17.146], [-10.77, -4.814, -15.672], [-7.687, 3.517, -15.63], [-9.948, -2.033, -15.641], [-6.809, -3.233, -15.692], [-4.94, -6.538, -15.623], [-5.985, -9.491, -15.673], [-3.027, -0.817, -15.65], [-7.8, -5.656, -15.659], [-4.838, 2.497, -15.606], [-8.82, 0.744, -15.531], [-4.242, -4.038, -15.459], [-5.515, -0.017, -15.434], [-6.85, -7.552, -14.345], [-4.924, -2.054, -14.243], [-0.853, -0.195, -14.243], [-8.952, -3.853, -14.229], [-7.704, -1.279, -14.18], [-2.09, -2.772, -14.171], [-6.764, 1.651, -14.128], [-3.009, -5.719, -14.143], [-4.012, -8.536, -13.975], [-9.728, -6.61, -13.938], [-6.055, -4.84, -13.651], [-3.722, 0.816, -13.598], [-8.828, 0.761, -12.902], [-9.646, -2.876, -11.932], [-5.889, -8.341, -11.878], [-6.018, 2.657, -11.892], [-5.951, -2.604, -11.857], [-7.957, 4.27, -11.882], [-7.849, -6.96, -11.847], [-3.8, -6.851, -11.857], [-3.785, -1.476, -11.822], [-1.827, -2.964, -11.569], [-7.947, -1.176, -11.57], [-5.909, -4.154, -9.924], [-9.775, -4.173, -9.892], [-3.867, 0.003, -9.881], [-7.845, 5.577, -9.863], [-5.855, -9.657, -9.84], [-7.85, -5.583, -9.848], [-5.875, 1.378, -9.834], [-3.917, -5.547, -9.831], [-1.956, -4.187, -9.585], [-7.841, 0.02, -9.588], [-5.858, -2.808, -7.881], [-9.797, -2.791, -7.895], [-5.884, -8.324, -7.846], [-7.832, 4.176, -7.886], [-5.864, 2.789, -7.872], [-3.939, -1.352, -7.869], [-7.825, -6.92, -7.851], [-3.926, -6.946, -7.865], [-1.975, -2.716, -7.75], [-7.818, -1.444, -7.747], [-3.932, 0.008, -5.886], [-7.839, -5.538, -5.887], [0.009, -0.005, -5.897], [-3.912, -5.558, -5.892], [-7.832, 0.004, -5.851], [-5.865, -4.168, -5.893], [-5.881, 1.403, -5.895], [-1.961, -4.163, -5.851], [-1.958, 1.379, -5.884], [-9.806, -4.152, -5.902], [-5.881, -8.317, -3.921], [-5.881, -2.772, -3.921], [-9.802, -2.772, -3.921], [-1.96, -2.772, -3.921], [-5.881, 2.772, -3.921], [-3.921, -1.386, -3.921], [-7.841, -6.931, -3.921], [-7.841, 4.158, -3.921], [-3.921, -6.931, -3.921], [-7.841, -1.386, -3.921], [-3.921, -5.545, -1.96], [-3.921, 0.0, -1.96], [-7.841, 0.0, -1.96], [-11.762, -5.545, -1.96], [-7.841, -5.545, -1.96], [-1.96, 1.386, -1.96], [-5.881, -4.158, -1.96], [-9.802, -4.158, -1.96], [-1.96, -4.158, -1.96], [-5.881, 1.386, -1.96], [-1.96, -2.772, 0.0], [-5.881, -8.317, 0.0], [-5.881, 2.772, 0.0], [-9.802, -2.772, 0.0], [-5.881, -2.772, 0.0], [-3.921, -6.931, 0.0], [-3.921, -1.386, 0.0], [-7.841, -1.386, 0.0], [-7.841, 4.158, 0.0], [-7.841, -6.931, 0.0], [-11.762, -5.545, 1.96], [-3.921, -5.545, 1.96], [-7.841, -5.545, 1.96], [-7.841, 0.0, 1.96], [-3.921, 0.0, 1.96], [-1.96, -4.158, 1.96], [-1.96, 1.386, 1.96], [-5.881, 1.386, 1.96], [-9.802, -4.158, 1.96], [-5.881, -4.158, 1.96], [-9.802, -2.772, 3.921], [-1.96, -2.772, 3.921], [-5.881, -2.772, 3.921], [-5.881, 2.772, 3.921], [-5.881, -8.317, 3.921], [-7.841, 4.158, 3.921], [-3.921, -6.931, 3.921], [-7.841, -6.931, 3.921], [-7.841, -1.386, 3.921], [-3.921, -1.386, 3.921], [-7.839, 0.009, 5.862], [0.0, -0.016, 5.908], [-3.924, 0.003, 5.885], [-7.83, -5.549, 5.865], [-3.918, -5.547, 5.877], [-9.8, -4.181, 5.86], [-1.962, -4.158, 5.878], [-5.874, -4.16, 5.878], [-5.882, 1.398, 5.913], [-1.955, 1.381, 5.894], [-7.824, -6.989, 7.782], [-7.855, -1.393, 7.793], [-3.902, -6.954, 7.818], [-1.967, -2.732, 7.81], [-5.89, -2.764, 7.828], [-3.94, -1.36, 7.862], [-9.797, -2.795, 7.799], [-7.833, 4.167, 7.912], [-5.846, -8.357, 7.885], [-5.891, 2.762, 7.916], [-7.855, -5.607, 9.712], [-7.791, -0.018, 9.733], [-5.83, -4.172, 9.767], [-1.948, -4.08, 9.766], [-3.896, -5.593, 9.778], [-9.842, -4.175, 9.749], [-3.925, 0.036, 9.818], [-1.934, 1.37, 9.887], [-5.877, 1.414, 9.928], [-7.843, 5.48, 9.946], [-7.656, -1.508, 11.613], [-7.902, -7.004, 11.704], [-9.876, -2.715, 11.656], [-5.517, -2.92, 11.858], [-4.135, -6.835, 11.892], [-3.871, -1.16, 11.901], [-5.98, -8.419, 11.957], [-2.045, -2.726, 11.919], [-9.68, 0.103, 12.082], [-7.786, 4.234, 12.062], [-5.909, 2.597, 12.084], [-7.808, -4.302, 12.115], [-2.585, 0.625, 14.045], [-4.512, -4.83, 14.072], [-6.47, -1.269, 14.106], [-8.478, 2.432, 14.277], [-8.385, -6.713, 14.386], [-10.26, -3.0, 14.353], [-5.55, 1.62, 14.46], [-7.443, 5.273, 14.483], [-5.497, -7.722, 14.583], [-3.498, -2.118, 14.629], [-9.388, -0.268, 14.732], [-7.506, -3.977, 14.746], [-4.592, -9.606, 15.818], [-4.55, -0.224, 15.826], [-6.251, -5.759, 15.882], [-3.517, 2.35, 15.897], [-1.573, -1.125, 15.905], [-6.526, 3.428, 15.93], [-7.357, 0.563, 15.956], [-3.604, -6.633, 15.998], [-5.482, -3.065, 15.998], [-2.7, -4.027, 16.004], [-8.267, -2.049, 16.06], [-9.473, -4.927, 16.059], [-5.515, -7.706, 17.54], [-5.484, 1.576, 17.549], [-8.443, 2.486, 17.521], [-10.425, -3.038, 17.522], [-8.422, -6.781, 17.531], [-3.544, -2.068, 17.565], [-7.512, 5.263, 17.562], [-7.425, -4.031, 17.612], [-9.403, -0.266, 17.615], [-2.561, 0.643, 17.575], [-6.422, -1.201, 17.618], [-4.517, -4.893, 17.644], [-1.584, -1.222, 19.107], [-7.417, 0.672, 19.109], [-5.459, -3.047, 19.132], [-3.56, -6.795, 19.091], [-9.462, -4.915, 19.06], [-3.535, 2.493, 19.116], [-8.428, -2.156, 19.146], [-6.44, -5.873, 19.205], [-4.507, -9.503, 19.179], [-6.49, 3.419, 19.146], [-4.526, -0.261, 19.202], [-2.563, -3.934, 19.142], [-4.478, -4.919, 20.73], [-10.392, -3.068, 20.713], [-8.45, -6.736, 20.696], [-2.541, 0.639, 20.701], [-8.442, 2.494, 20.699], [-6.48, -1.207, 20.721], [-7.464, 5.271, 20.723], [-5.49, 1.578, 20.713], [-3.525, -2.144, 20.739], [-9.407, -0.29, 20.686], [-7.45, -3.983, 20.693], [-5.488, -7.675, 20.728], [-2.495, -4.037, 22.309], [-8.449, -2.177, 22.245], [-6.469, -5.788, 22.23], [-4.545, -9.473, 22.283], [-6.5, 3.416, 22.247], [-4.48, -0.282, 22.253], [-9.385, -4.874, 22.344], [-3.496, 2.486, 22.303], [-1.582, -1.215, 22.321], [-7.501, 0.653, 22.31], [-5.511, -3.097, 22.325], [-3.495, -6.758, 22.328]]}}], "notes_on_the_results": {"notes": ["in 1 of its 2 cells the two crystals have mixed, so the interface isn't abrupt: the barrier there is that of the mixed layer found, and not of the contact's own crystal and face, and the interface energy includes the heat of that reaction, as far as this thin cell and short search let it go", "the search could add or remove atoms at the chemical potentials given, as if from a reservoir, and the interface energy includes what that gained; had the two crystals been their only source, with pure elements left over, the same cells would give 0.99 J/m², or less if those elements reacted in turn"]}, "run_times": ["structure search with the learned potential PET-MAD, 3 runs (190 to 241 atoms): 682 to 813 s each on 16 vCPUs (AMD EPYC, Intel Xeon).", "r²SCAN relaxation in our DFT code (196 atoms): 612 s on 16 vCPUs (Intel Xeon).", "r²SCAN single point in our DFT code (196 atoms): 368 s on 60 vCPUs (Intel Xeon).", "r²SCAN relaxation in our DFT code (241 atoms): 188 s on 60 vCPUs (AMD EPYC).", "r²SCAN single point in our DFT code (241 atoms): 277 s on 60 vCPUs (AMD EPYC)."]}